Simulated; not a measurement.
{"formula": "In2TeS5", "space_group": "P1", "property": "spontaneous polarisation and its reversal", "method": {"name": "r²SCAN+rVV10, with a search for a non-polar structure from which the Berry phase could be followed, at 0 K", "program": "The DFT code, with our own scripts for that search", "known_error": "The error of these figures isn't known, since our tests against measurement counted no such run."}, "notes": ["Of four far references that were found, DFT was given only the one that a learned potential, PET-OMat, chose after relaxing each itself. No value here is the potential's.", "References were sought only in the crystal's primitive cell. An antipolar order that needs a larger cell wasn't tried, and could lie far lower, even below the crystal.", "The search can miss a real ferroelectric, as in our tests it did NaNO₂, which reverses by turning its groups.", "The values leave out spin–orbit coupling.", "The remaining notes are on the crystal's structure and ground state.", "The gap in r²SCAN+rVV10 is typically 20 to 30% too narrow, by our tests."], "caution": "Some of these results are doubtful; see the notes after them.", "values": {"spontaneous_polarisation_μC_per_cm2": null, "switching_barrier_upper_bound_meV_per_atom": null, "polar_well_depth_upper_bound_meV_per_atom": null, "ideal_switching_field_upper_bound_MV_per_cm": null}, "structure": {"cell": {"a": 6.708, "b": 6.809, "c": 6.78, "alpha": 112.81, "beta": 98.18, "gamma": 120.93}, "sites": [["In", "1a", 0, 0, 0], ["In", "1a", 0.2799, 0.6276, 0.8817], ["Te", "1a", 0.0025, 0.5732, 0.2922], ["S", "1a", 0.2342, 0.4301, 0.4095], ["S", "1a", 0.239, 0.9212, 0.7754], ["S", "1a", 0.3258, 0.9517, 0.2963], ["S", "1a", 0.6328, 0.6148, 0.9713], ["S", "1a", 0.8805, 0.2384, 0.8499]], "relaxed_in": "r²SCAN+rVV10", "starting_structure": "a calculated one from the Alexandria database"}, "ground_state": {"method": "r²SCAN+rVV10", "program": "dft", "energy_above_hull_meV_per_atom": 114, "magnetic_order": "none"}, "notes_on_the_results": {"notes": ["This run failed a check, so its figures are only in these notes, as calculated, and aren't given as values. The non-polar structure that was found is so distant that, without a firm path to it, it says little of the polar well.", "No polarisation or barrier is given. The reference is a non-polar structure halfway to the reversed crystal, but it has no gap, or one under 0.15 eV, in r²SCAN+rVV10 (whose gaps are usually too narrow). Each atom is taken straight to a nearby place of its kind in the reversed copy, so routes on which a group turns far, and most on which layers slide, aren't tried.", "Relaxed with its symmetry held, the reference has space group C2/m, and came out 147 meV per atom above the crystal.", "With its own axes and origin, it has a = 11.8 Å, b = 6.111 Å, c = 7.002 Å and beta = 125.25°, with In at 4g (0, 0.2513, 0), Te at 2c (0, 0, 0.5), S at 2d (0, 0.5, 0.5), S at 4i (0.1532, 0, 0.9667) and S at 4i (0.3652, 0, 0.6586).", "The search found only far references, which take a large shear, or a shift of over 1.2 Å for some atom or 0.56 Å as a root mean square. A real crystal may well not switch by so long a route."]}, "run_times": {"this_property": ["The learned potential PET-OMat, screening of polarisation-switching paths (8 atoms, 4 paths): 23 s on 4 vCPUs (AMD EPYC).", "r²SCAN+rVV10 relaxation, 3 runs (8 atoms): from 16 s (48 k-points, 19 steps) to 61 s (448 k-points, 7 steps) on 16 vCPUs, summing to 1.9 min.", "Together these used 31 vCPU-minutes."]}}